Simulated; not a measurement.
{"property": "capture of carriers at a defect's level", "host": "crystalline InGaZnO₄, with Ga and Zn ordered in rows", "formula": "InGaZnO4", "space_group": "P2/m", "defect": "Li on a site of Zn next to a vacancy of In", "symbol": "Li_Zn–v_In", "level": "(+1/0)", "lies_on": "site 2 of In's 2 kinds (6 O at a mean 2.19 Å in the crystal)", "series": ["Capture at the levels of Li_Zn–v_In in crystalline InGaZnO₄, with Ga and Zn ordered in rows", "Capture at the (+1/0) level of Li_Zn in crystalline InGaZnO₄, with Ga and Zn ordered in rows, alone and with a neighbouring defect", "Capture at the (+1/0) level of v_In in crystalline InGaZnO₄, with Ga and Zn ordered in rows, alone and with a neighbouring defect"], "method": "Every value is calculated by DFT, and not measured, in our plane-wave PAW DFT code. Each is under its method's name: the screened hybrid HSE06; DD-r²SCAN, which is r²SCAN with a share of 1/ε∞ = 0.247 of unscreened exact exchange; the middle-range hybrid HISS; or plain r²SCAN, whose gap is too narrow. The cell has 168 sites, on r²SCAN's lattice, with one mean-value k-point and smooth cutoffs centred on 510 eV (HSE06 and HISS) and 540 eV (DD-r²SCAN and r²SCAN). Each charge's start came from a search of many sites, shapes and spins in r²SCAN and HSE06, on an earlier build. HSE06 relaxed those starts. To find two states that a downhill path joins, one charge's structure is then given the other charge and relaxed. Each method relaxed both states at those spins, and followed each along the line through the minima, with closed shells kept unpolarised. Lower electronic states were searched for at both minima's structures, and not at the other points. The points take a looser SCF tolerance than the default, which moved a test's energy by under 0.2 meV. Where the carrier leaves its orbital on the defect, the difference of the two curves is extended as a straight line. Levels have Kumagai and Oba's correction (Phys. Rev. B 89, 195205), and count from that method's own band edges. The ions beyond the cell are added, as a second vibration that a point charge displaces, to the relaxation energies, Huang–Rhys factors, light, barriers and cross-sections. Cross-sections follow Alkauskas, Yan and Van de Walle (Phys. Rev. B 90, 075202), on each method's anharmonic curves. All take HSE06's electron–phonon coupling with the bands within 26 meV of the edge, uncorrected for the cell's charge, and a point charge's Sommerfeld factor at HSE06's harmonic mean mass. That analysis is by our own code. There is no spin–orbit coupling, dispersion term, vibrational entropy or narrowing of the gap by vibrations.", "lab_check": {"result": "This kind missed most of the marks that were set before it was compared with measurements. Only its levels passed. The figures are HSE06's, mostly for Si, Ge and GaN, and no gate oxide or silicon nitride was checked.", "levels": "Passed in HSE06 and DD-r²SCAN, and missed in the other two. 55 of 57 were found, and missed by 0.13 eV on average (10% of the gap), and by up to 0.67. DD-r²SCAN's missed by 0.13, HISS's by 0.18 and r²SCAN's by 0.28. Differences within a host missed by 0.14 eV, which is 90% of their mean size, though those over 0.2 eV had the right sign in 93% of pairs. The only three in oxides (Ga₂O₃ and ZnO) were all about 0.4 eV too shallow (34 to 71% of their depth). HSE06's gaps of GaN and AlN are 8% too narrow, and the other hybrids' 5 to 16% too wide. Oxides' gaps may be further off.", "relaxation_energies": "Missed. 20 were too large by 0.17 eV on average (53% of the measured mean), as an offset and not a factor, and the other hybrids' were larger still. In GaN about 0.07 eV of that comes from how the measured ones are defined. Changes within a host were good to 28%, and those over 0.1 eV had the right sign in 96% of pairs. Ten phonon energies were 37% too low, largely as they leave out the ions beyond the cell.", "light": "Missed. All 16 energies were too low, by 0.45 eV on average (17%; DD-r²SCAN's missed by 12% and HISS's by 11%) and by up to 1.3 in ZnO, though changes over 0.2 eV within a host all had the right sign. Ten widths in GaN were within 11% on average, but their order was unreliable.", "cross_sections": "Missed badly. 30 of 44 got a value. The 16 that release under three times their relaxation energy were off by a median factor of 10, and by up to 10⁵. The other 14 were off by a median factor of about 6,000, and by up to 10¹⁰ or more, nearly all too low, as were all 7 at attractive centres.", "barriers": "Missed. The cross-sections' own had a value for only 11, which missed by 0.02 eV on average, or as much as their size. Of the 16 classical barriers on the curves, 8 were under 0.1 eV, and the rest were 0.12 to 2.3 eV. So a high barrier or a small cross-section here doesn't show that the real capture is slow."}, "known_error": "A random sample, of 69 levels of 25 defects, was repeated in HSE06 in a cell about twice as large, at one k-point. In gaps over 2 eV the levels moved by 0.3% of the gap on average, the relaxation energies by 1.5% of their mean and the barriers by 5% of theirs. In narrower gaps those were 1.3%, 7% and 27%, the last mostly in a few cases. Cross-sections typically moved under twofold, but at worst by over 10⁵ (in Ge). By the later, fuller set of those repeats, about one in nine distances between the minima, and one in seven Huang–Rhys factors, moved by 10% or more. Searching 26 crossings in all coordinates changed their barriers by about 20% of their mean, and lowered 5 by over 0.1 eV. In a small cell, VASP's HSE06 repeated 172 sums of the two relaxation energies to 0.3% of their mean in the wider gaps, and to 0.5% in the narrower. In one more it ended in another electronic state, and was 55% higher. A barrier that rests on an extended curve is rough. Searching 61 defects again, with three times the random moves, found a lower state at 7 of their 183 stable charges (4%).", "definitions": "Q is the mass-weighted distance along the straight line from the higher charge's minimum (x = 0) to the lower's (x = 1). A charge's relaxation energy is its energy at the other's structure above its own minimum. Its phonon energy is from the cell's curvature along Q about that minimum, and its Huang–Rhys factor counts the phonons in its relaxation. A barrier on the curves is the least classical energy at which the two states meet, with the carrier at its band's edge. Tunnelling or a crossing off the line can make a real activation energy far lower, and a repulsive centre's field adds to it. Marcus's is (released − λ)²/4λ, for the mean relaxation energy λ, where the two are within twofold. A capture is inverted if it releases more than the final charge's relaxation energy. Light's energies are vertical ones, between the level and that band's edge. They're given where they lie in the gap and both charges keep the carrier on the defect, and don't show that it glows. A width is at half height, for a Gaussian. It takes one vibration along the line for all those in the cell, and so is narrower than they would give wherever soft and stiff ones both take part. A cross-section is for direct capture by many phonons alone, into one final structure, and is the coefficient over √(3kT/m), with the density-of-states mass. It leaves out capture through excited or hydrogen-like states, other vibrations, Auger capture and light, so a real one can be far larger. The carrier is taken to be in its band, though many oxides trap holes by themselves. A host's atom between the sites, with an empty site beside it, has sometimes just swung aside by about 1 Å, with its bonds whole. A small v is a vacancy.", "notes_with_values_in_HSE06_unless_they_name_another_method": ["Some of these results are doubtful; see the notes after them."], "band_gap_eV": {"HSE06": 3.02, "DD-r²SCAN": 4.08, "HISS": 4.04, "r²SCAN": 1.79}, "level_above_valence_band_eV": {"HSE06": 0.38, "DD-r²SCAN": 1.03, "HISS": 0.92}, "distance_between_the_minima_u½Å": {"HSE06": 3.04, "DD-r²SCAN": 3.23, "HISS": 3.28}, "longest_move_of_an_atom_Å": {"HSE06": 0.19, "DD-r²SCAN": 0.2, "HISS": 0.2}, "part_of_each_relaxation_energy_from_ions_beyond_the_cell_eV": 0.26, "states": [{"charge": 1, "net_spin_μB": 3, "structure_in_HSE06": "One O lies between the sites, with 1 O at 1.30 Å and 1 In at 2.26 Å. One Li lies 0.34 Å from a 5-fold site of Zn, with 4 O at 1.88 to 2.12 Å. A 4-fold site of O is empty, 1.89 Å from the O and 2.32 Å from the Li. A 6-fold site of In is empty, 1.65 Å from the O and 3.89 Å from the Li. The two empty sites are 2.15 Å apart. Those two atoms are 4.05 Å apart. Of the host's other atoms, these have drawn together: In–O from 3.38 to 2.25 Å.", "relaxation_is_a_rough_one_from_an_extended_curve_in": "HSE06 and DD-r²SCAN", "relaxation_energy_eV": {"HSE06": 0.82, "DD-r²SCAN": 1.14, "HISS": 1.21}, "phonon_energy_meV": {"HSE06": 26, "DD-r²SCAN": 28, "HISS": 30}, "Huang_Rhys_factor": {"HSE06": 25.0, "DD-r²SCAN": 34.0, "HISS": 36.0}}, {"charge": 0, "net_spin_μB": 2, "structure_in_HSE06": "One O lies between the sites, with 1 O at 1.30 Å and 1 In at 2.26 Å. One Li lies 0.34 Å from a 5-fold site of Zn, with 4 O at 1.92 to 1.98 Å. A 4-fold site of O is empty, 1.90 Å from the O and 2.33 Å from the Li. A 6-fold site of In is empty, 1.66 Å from the O and 3.85 Å from the Li. The two empty sites are 2.15 Å apart. Those two atoms are 4.06 Å apart. Of the host's other atoms, these have drawn together: In–O from 3.38 to 2.24 Å.", "relaxation_energy_eV": {"HSE06": 1.27, "DD-r²SCAN": 1.43, "HISS": 1.52}, "phonon_energy_meV": {"HSE06": 32, "DD-r²SCAN": 32, "HISS": 33}, "Huang_Rhys_factor": {"HSE06": 36.0, "DD-r²SCAN": 40.0, "HISS": 42.0}}], "electron_capture": {"reaction": "Li_Zn–v_In(+1) + e⁻ → Li_Zn–v_In(0)", "centre": "attractive", "energy_released_eV": {"HSE06": 2.64, "DD-r²SCAN": 3.05, "HISS": 3.12}, "barrier_rests_on_an_extended_curve_in": "HSE06, DD-r²SCAN and HISS", "barrier_on_the_curves_eV": {"HSE06": 0.33, "DD-r²SCAN": 0.46, "HISS": 0.43}, "Marcus's_barrier_eV": {"HSE06": 0.61, "DD-r²SCAN": 0.61, "HISS": 0.56}, "emitted_light_eV": {"HSE06": 1.36, "DD-r²SCAN": 1.62, "HISS": 1.6}, "its_width_at_0_K_eV": {"HSE06": 0.53, "DD-r²SCAN": 0.55, "HISS": 0.56}, "doubts_on_the_cross_section": "An attractive centre often captures much faster through its hydrogen-like states.", "direct_multiphonon_cross_section_at_300_K_cm²": {"HSE06": 3.9e-20, "DD-r²SCAN": 1.9e-21, "HISS": 3.6e-21}, "its_range_among_the_hybrids_in_decades": 1.3, "in_HSE06": {"coupling_eV_per_u½Å": 0.0062, "coupling_taken_at": "Li_Zn–v_In(+1)", "Sommerfeld_factor_at_300_K": 6.9, "coefficient_at_300_K_cm³_per_s": 9.1e-13, "cross_section_cm²": {"150 K": 3.2e-21, "450 K": 2.4e-19}, "its_activation_energy_near_300_K_eV": 0.12}}, "hole_capture": {"reaction": "Li_Zn–v_In(0) + h⁺ → Li_Zn–v_In(+1)", "centre": "neutral", "energy_released_eV": {"HSE06": 0.38, "DD-r²SCAN": 1.03, "HISS": 0.92}, "barrier_rests_on_an_extended_curve_in": "HSE06, DD-r²SCAN and HISS", "barrier_on_the_curves_eV": {"HSE06": 0.08, "DD-r²SCAN": 0.0, "HISS": 0.03}, "Marcus's_barrier_eV": {"HSE06": 0.1, "DD-r²SCAN": 0.01, "HISS": 0.04}, "absorbed_light_that_frees_the_carrier_eV": {"HSE06": 1.66, "DD-r²SCAN": 2.46, "HISS": 2.44}, "direct_multiphonon_cross_section_at_300_K_cm²": {"HSE06": 1.1e-15, "DD-r²SCAN": 1.9e-14, "HISS": 6.1e-15}, "its_range_among_the_hybrids_in_decades": 1.2, "in_HSE06": {"coupling_eV_per_u½Å": 0.024, "coupling_taken_at": "Li_Zn–v_In(+1)", "Sommerfeld_factor_at_300_K": 1.0, "coefficient_at_300_K_cm³_per_s": 9.3e-09, "cross_section_cm²": {"150 K": 5.7e-16, "450 K": 1.6e-15}, "its_activation_energy_near_300_K_eV": 0.03}}, "agreement_between_methods": {"the_level_lies": {"in the gap's lower half": "HSE06, DD-r²SCAN and HISS"}, "the_lower_barrier_on_the_curves_is": {"the hole's": "HSE06, DD-r²SCAN and HISS"}, "the_electron's_capture_is": {"inverted": "HSE06, DD-r²SCAN and HISS"}, "the_hole's_capture_is": {"not inverted": "HSE06, DD-r²SCAN and HISS"}, "range_of_λ_among_the_hybrids_as_percent_of_its_mean": 26}, "atoms_in_HSE06": {"orbital_that_takes_the_carrier": "By Löwdin's projections at x = 0.5 and one k-point, which can make like atoms differ, it has 61% on O6 (mostly p), 8% on O8 (mostly p), 6% on O9 (mostly p) and 5% on O13 (mostly p), and 4% on the half of the atoms that is furthest from the defect.", "bonds_and_near_distances_that_change_most_Å_from_+1_to_0": ["Zn1–O6 2.629 → 2.281", "O6–Li1 2.118 → 1.963", "Ga2–O13 2.098 → 2.217", "Ga1–O6 1.989 → 1.873", "Ga1–O12 2.076 → 2.189", "Ga2–O6 1.989 → 1.876", "O9–O8 3.592 → 3.636", "O8–O2 4.660 → 4.692", "O9–O10 4.873 → 4.899"], "columns": "atom | place at x = 0, in Å from the defect's middle | move to x = 1, in Å | moments at x = 0 and 1, in μB | Bader charges likewise", "nearest_atoms": ["O1 | -0.30 0.54 -1.52 | 0.00 0.00 -0.01 | 0.53 0.53 | -0.30 -0.30", "Li1 | 0.70 0.19 2.39 | -0.08 -0.06 0.01 | 0.00 0.00 | 0.89 0.89", "O2 | -1.30 1.06 -2.17 | 0.00 0.01 -0.01 | 0.39 0.39 | -0.46 -0.46", "O3 | 2.31 -0.77 2.46 | 0.01 0.00 0.00 | 0.00 0.00 | -1.38 -1.38", "O4 | 0.77 1.97 1.76 | 0.00 -0.01 0.02 | 0.00 0.00 | -1.37 -1.37", "O5 | 0.67 0.23 4.34 | 0.04 0.02 0.04 | 0.01 0.00 | -1.36 -1.36", "O6 | -1.11 -0.89 2.15 | 0.04 0.02 0.18 | 0.79 0.00 | -0.84 -1.37", "In1 | 0.78 2.22 -0.47 | -0.01 -0.01 0.03 | 0.01 0.01 | 1.96 1.95", "In2 | 2.39 -0.92 -1.08 | 0.00 0.00 0.01 | 0.00 0.00 | 1.93 1.93", "O7 | -2.81 -1.87 -2.07 | -0.02 -0.01 -0.01 | 0.87 0.87 | -0.73 -0.74", "O8 | -1.05 -2.92 0.24 | 0.00 -0.03 -0.02 | 0.06 0.01 | -1.29 -1.31", "O9 | -2.84 0.20 0.27 | -0.03 0.01 -0.01 | 0.05 0.01 | -1.29 -1.31", "O10 | 0.87 -1.89 -2.12 | 0.00 0.00 0.00 | 0.01 0.01 | -1.29 -1.29", "O11 | 2.21 1.10 -1.70 | -0.01 -0.01 0.01 | 0.03 0.03 | -1.27 -1.27", "Zn1 | -0.98 -0.81 4.78 | -0.01 -0.01 -0.16 | 0.01 0.00 | 1.34 1.35", "Ga1 | -2.80 0.16 2.12 | 0.13 -0.08 -0.01 | 0.00 0.00 | 1.99 1.99", "Ga2 | -1.04 -2.88 2.10 | 0.00 0.15 -0.01 | 0.00 0.00 | 1.99 1.99", "O12 | -2.65 0.06 4.19 | -0.06 0.03 0.11 | 0.03 0.00 | -1.32 -1.34", "O13 | -1.06 -2.68 4.19 | 0.00 -0.08 0.12 | 0.04 0.00 | -1.31 -1.34"]}, "curves_in_HSE06": {"columns": "x | Q in u½Å | the cell's energy in eV above its own minimum, of Li_Zn–v_In(+1) | of Li_Zn–v_In(0). Brackets mark a point that the curve leaves out, as one charge's electrons are changing their state there or before it, and a dash one that wasn't obtained.", "points": ["-1.73 | -5.27 | 2.596 | –", "-1.28 | -3.88 | 1.400 | –", "-0.85 | -2.58 | 0.608 | –", "-0.44 | -1.35 | 0.162 | (1.558)", "0.00 | 0.00 | 0.000 | 1.011", "0.25 | 0.76 | 0.046 | 0.579", "0.50 | 1.52 | 0.169 | 0.262", "0.75 | 2.28 | 0.332 | 0.067", "1.00 | 3.04 | (0.448) | 0.000", "1.36 | 4.14 | (0.612) | 0.150", "1.72 | 5.23 | – | 0.616", "2.07 | 6.29 | – | 1.424", "2.42 | 7.34 | – | 2.639"]}, "repeats": {"HSE06_in_84_sites_at_one_k_point": {"note": "A relaxation energy is a rough one, from an extended curve.", "level_above_valence_band_eV": 0.3, "distance_u½Å": 3.09, "relaxation_energies_eV": [1.03, 1.28]}, "HSE06_in_336_sites_at_one_k_point": {"note": "A relaxation energy is a rough one, from an extended curve.", "level_above_valence_band_eV": 0.35, "distance_u½Å": 3.11, "relaxation_energies_eV": [0.77, 1.27], "barriers_eV": {"hole": 0.08}, "cross_sections_at_300_K_cm²": {"electron": 5.3e-20, "hole": 8.6e-16}}, "electron's_barrier_in_HSE06_by_a_search_in_all_coordinates_eV": "It gave no result."}, "host_crystal": {"primitive_cell_Å": ["6.6346 0.0248 0.0275", "-1.6479 2.8543 0.0000", "1.6985 0.9806 8.6074"], "supercell_matrix": [[-2, -3, 1], [0, 3, -1], [-1, -3, -1]], "nearest_image_Å": 13.2, "means_over_directions_in_r²SCAN": {"optical_permittivity": 4.05, "static_permittivity": 11.9, "mean_longitudinal_optical_phonon_meV": 70}, "masses_of_one_band_and_valley_in_HSE06": {"electron": {"density_of_states": 0.25, "harmonic_mean": 0.25}, "hole": {"density_of_states": 2.1, "harmonic_mean": 1.7}}}, "notes_on_the_results": {"notes_with_values_in_HSE06_unless_they_name_another_method": ["The search for starts, in HSE06 or r²SCAN, met a state well under its own lowest Li_Zn–v_In(+1), at this charge or another, in which the host had rearranged further or another defect had formed. That state wasn't taken as a start.", "The search for starts, in HSE06 or r²SCAN, met a state a little under its own lowest Li_Zn–v_In(0), at this charge or another, in which the host had rearranged further or another defect had formed. That state wasn't taken as a start.", "In HISS the carrier changes its orbital on the defect between the minima. The curves keep to one orbital, so barriers beyond that change are less sure.", "In r²SCAN a carrier spread over the cell on relaxing, so there are no values."]}, "run_times": ["HSE06 relaxation and search for lower electronic states in our DFT code, 3 runs (167 atoms): 36 to 49 s each on one H200.", "HSE06 in our DFT code: both charges' relaxations, the points of both curves, and the searches for lower electronic states, 3 runs (83 to 335 atoms): 144 to 933 s each on one H200.", "HSE06 relaxation of the perfect supercell, and band edges in the primitive cell, in our DFT code, 3 runs (84 to 336 atoms): 17 to 28 s each on one H200.", "HSE06 electron–phonon couplings with the band edges in our DFT code, 2 runs (167 to 335 atoms): 105 to 976 s each on one H200.", "DD-r²SCAN in our DFT code: both charges' relaxations, the points of both curves, and the searches for lower electronic states (167 atoms): 390 s on one H200.", "DD-r²SCAN relaxation of the perfect supercell, and band edges in the primitive cell, in our DFT code (168 atoms): 27 s on one H200.", "HISS in our DFT code: both charges' relaxations, the points of both curves, and the searches for lower electronic states (167 atoms): 332 s on one H200.", "HISS relaxation of the perfect supercell, and band edges in the primitive cell, in our DFT code (168 atoms): 41 s on one H200.", "r²SCAN in our DFT code: both charges' relaxations, the points of both curves, and the searches for lower electronic states (167 atoms): 1,363 s on 32 vCPUs (AMD EPYC).", "r²SCAN relaxation of the perfect supercell, and band edges in the primitive cell, in our DFT code (168 atoms): 18 s on 32 vCPUs (AMD EPYC).", "HSE06 search for the two states' crossing in all coordinates, in our DFT code, 2 runs (167 atoms): 969 to 2,055 s each on one H200."]}